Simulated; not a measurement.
{"formula": "Sc4BBr5", "space_group": "C2/m", "property": "relaxed structure and formation energy", "method": {"name": "r²SCAN", "program": "dft", "known_error": "On oxides and halides in our tests, it missed measured formation enthalpies by 0.07 eV per atom and volumes by 1% on average. Its competing phases and elements may have used any of our builds. Put on one zero, their energies agreed within 0.13 meV per atom in nine of ten, but about one magnetic run in fifty ended in another state."}, "notes": ["A learned potential took the relaxation's first steps, and DFT finished it. No distortion of lower symmetry was looked for, except any that an order of spins or orbitals brings, so the crystal may be unstable against one.", "The hull is built from a list of measured and predicted phases of these elements, in the same method. Most of those were relaxed by a learned potential and then loosely by DFT, which in a few left the potential's cell as it was.", "In our tests the cohesive energies of 22 transition metals missed by 0.4 eV per atom on average, and a compound carries its elements' errors in proportion.", "The states at the Fermi level are averaged over about 0.1 eV.", "A label such as Sc1 counts that element's sites, in the structure's order.", "Our list of phases has no other structure of this formula, so none was compared."], "values": {"formation_energy_eV_per_atom": -1.561, "energy_above_hull_meV_per_atom": 0, "cohesive_energy_eV_per_atom": 4.46, "band_gap_eV": 0.0, "states_at_fermi_level_per_eV_per_atom": 0.44, "unenhanced_sommerfeld_coefficient_mJ_per_K2_per_mol_of_atoms": 1.03, "density_g_per_cm3": 4.16, "volume_Å3_per_atom": 23.55, "magnetic_order": "none", "dimensions_of_bonding": 3, "is_polar": false, "nearest_neighbours_Å": {"Sc–B": 2.29, "Sc–Br": 2.7}, "neighbours": {"Sc1": "1 B at 2.29 Å, 5 Br (2 at 2.70, 2 at 2.74 and 1 at 3.20 Å) and 4 Sc (2 at 3.31 and 2 at 3.34 Å) [ScBBr₅ octahedron, uneven bonds, angles 79 to 101°]", "Sc2": "2 B at 2.41 Å (99° apart), 4 Br (1 at 2.77, 1 at 2.85 and 2 at 2.94 Å) and 5 Sc (1 at 3.12, 2 at 3.31 and 2 at 3.34 Å) [ScB₂Br₄ octahedron, angles 78 to 99°]", "B": "6 Sc (2 at 2.29 and 4 at 2.41 Å)", "Br1": "4 Sc at 2.94 Å", "Br2": "4 Sc (2 at 2.74, 1 at 2.85 and 1 at 3.20 Å)", "Br3": "3 Sc (2 at 2.70 and 1 at 2.77 Å)"}, "lowest_mixture_of_other_formulas": [{"formula": "Sc4BBr6", "space_group": "Pbam", "share_of_atoms": 0.733, "formation_energy_eV_per_atom": -1.66, "structure_is_by_analogy": true}, {"formula": "Sc3BBr3", "space_group": "I4_132", "share_of_atoms": 0.233, "formation_energy_eV_per_atom": -1.413, "structure_is_from": "Alexandria"}, {"formula": "Sc", "share_of_atoms": 0.033}], "energy_above_that_mixture_meV_per_atom": -13}, "structure": {"cell": {"a": 17.064, "b": 3.681, "c": 7.695, "beta": 102.93}, "sites": [["Sc", "4i", 0.1379, 0, 0.0715], ["Sc", "4i", 0.5002, 0, 0.2029], ["B", "2a", 0, 0, 0], ["Br", "2c", 0, 0, 0.5], ["Br", "4i", 0.3304, 0, 0.1671], ["Br", "4i", 0.335, 0, 0.6653]], "relaxed_in": "r²SCAN", "before_relaxation": {"source": "a calculated one from the Open Quantum Materials Database", "space_group": "C2/m", "cell": {"a": 17.3, "b": 3.684, "c": 7.747, "beta": 102.68}, "sites": [["Sc", "4i", 0.136, 0, 0.0706], ["Sc", "4i", 0.4997, 0, 0.2018], ["B", "2a", 0, 0, 0], ["Br", "2c", 0, 0, 0.5], ["Br", "4i", 0.3318, 0, 0.1659], ["Br", "4i", 0.3371, 0, 0.6671]]}}, "notes_on_the_results": {"notes": ["Through its 5 Br, Sc1 shares edges with 4 Sc, and corners with 5 Sc (Sc–Br–Sc 73 to 172°). Through its 4 Br, Sc2 shares an edge with 1 Sc, and corners with 9 Sc (Sc–Br–Sc 73 to 180°). That count leaves out B.", "The strongest bonds, judged by their lengths, form a three-dimensional network, which would be layers without the Sc–Br bonds of 3.20 Å or more.", "The formation energy is relative to hcp Sc (ferromagnetic in r²SCAN, unlike the real metal; the moments lower that metal by about 40 meV per Sc atom), α-rhombohedral B and solid Br₂.", "The relaxed crystal is itself among the listed phases, one from OQMD.", "No lower state came from starting with parallel or opposed spins. The first, coarse run had moments, which died in the relaxation."]}, "run_times": {"relaxation_and_ground_state": ["The learned potential PET-MAD, first guess at the structure, which DFT may not use (10 atoms): 10 s on 4 vCPUs (Intel Xeon).", "r²SCAN single point, 9 runs (10 atoms): from 10 s (108 k-points, light settings) to 41 s (96 k-points, spin-polarised, light settings) on 4 vCPUs (Intel Xeon), summing to 3.8 min.", "r²SCAN single point, 3 runs: from 14 s (10 atoms, 450 k-points) to 18 s (20 atoms, 48 k-points, spin-polarised, light settings) on 16 vCPUs (Intel Xeon), summing to 46 s.", "r²SCAN relaxation, 2 runs (10 atoms, 200 k-points, spin-polarised, 5 steps): 19 to 21 s each on 16 vCPUs (Intel Xeon).", "r²SCAN single point with band energies (10 atoms, 225 k-points, bands at 282 k-points): 13 s on 16 vCPUs (Intel Xeon).", "Together these used 42 vCPU-minutes."]}}